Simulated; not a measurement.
{"material": "hydrogenated amorphous silicon, with 10% H", "defect": "B in place of Si", "method": "These results are calculated by density functional theory, in the hybrid HSE06 unless a key names another functional. The film is modelled by 6 periodic cells, with no surface, which were chosen from 20 for a low energy, a wide gap and few dangling bonds. First learned NEP potentials quenched them from the melt at about 20 K/ps and a chosen density, with springs against gas molecules, and the learned PET-MAD-S 1.6 annealed those. r²SCAN then aged each by keeping whichever of over 100 local disturbances lowered it, and r²SCAN+rVV10 relaxed it to zero stress. Plain r²SCAN then relaxed its atoms once more. Each site is a random Si atom of a cell. The film only relaxes about the defect, and isn't melted or annealed with it, so an impurity that was there during growth may be bonded otherwise. A plane-wave PAW code relaxed each charge at fixed volume and spin, first in r²SCAN (500 eV) from distorted starts and from the neighbouring charges' structures, and then in HSE06 (450 eV) from the best of those, at Γ. Spin–orbit coupling and zero-point motion are left out. Charged cells have Kumagai and Oba's correction, and vertical levels that of Gake et al., both in our own code, with the film's dielectric constants from perturbation theory in r²SCAN, at Γ in one to three of its cells.", "known_error": "The cell's size and the search weren't tested for this film. In oxides and nitrides each moved a site's level in HSE06 by about 0.2 eV. Three of its six cells have a three-fold Si of their own, and HSE06 gaps about 0.35 eV narrower. A state with no unpaired electron may hold its pair away from any added defect.", "check_against_measurements": "Only one quantity was checked in this film. In HSE06, the U of the dangling bond that an H vacancy leaves was 0.15 eV, with a standard deviation of 0.24 over four sites, against about 0.3 from spin resonance.", "definitions": "A level is the Fermi level at which two relaxed charges are equal in energy, whatever barrier lies between them. A vertical level keeps the atoms of its first charge, and has no attraction between electron and hole. Each method's edges are its own highest filled and lowest empty levels of the same cell with nothing added. They can be tail states, and they and the film's own traps can lie on the miscoordinated atoms that a fast quench leaves. U is the level at which a charge gains an electron less that at which it loses one. It is given only at sites where every carrier is on or beside the defect, and the spin on the B changes in both steps with no bond between anions made or broken, so its mean needn't be the difference of the mean levels. A carrier counts as spread if under about half of it lies in a sphere of 15 atoms' volume. So small a cell can't hold a shallow, hydrogen-like state. A state with no unpaired electron is spin-restricted. Each method has its own state of each charge, which is the lowest that it found, except that one with a spread carrier has to be 0.7 eV lower to count, and one with a carrier trapped elsewhere 0.5 eV. Charges that weren't tried can be lower, as the film itself can trap further carriers. A bond is any contact within 0.45 Å of the covalent radii's sum that no third atom bridges at over 80°. Formation energies have the Fermi level at the method's own valence edge, and exchange atoms with α-rhombohedral B and Si. They leave out what the glass itself gained, where undoing the defect shows a gain. An atom's spin or share is that in its Voronoi cell.", "charges_tried": ["0", "−1"], "site": "6 of 6", "place_angstrom": [9.67, 7.37, 2.99], "bonds_of_the_Si_that_was_there_in_r2scan": "H at 1.50, Si at 2.31, Si at 2.37, Si at 2.38 Å", "the_host_cells_atoms_by_number_of_bonds_in_r2scan": {"H": {"1": 12}, "Si": {"3": 1, "4": 106, "5": 1}}, "structure_before_relaxing_made_from_the_r2scan_host": {"lattice_angstrom": [[13.174, 0.155, 0.057], [0.155, 13.346, 0.019], [0.055, 0.02, 13.402]], "positions_angstrom": {"H1": [8.73, 8.88, 10.59], "H2": [8.87, 8.3, 12.71], "H3": [8.32, 7.28, 2.36], "H4": [7.43, 6.18, 13.3], "H5": [7.89, 8.59, 5.2], "H6": [0.98, 7.76, 1.37], "H7": [7.58, 9.96, 12.25], "H8": [3.01, 10.87, 12.36], "H9": [6.79, 5.69, 2.52], "H10": [5.82, 7.02, 4.02], "H11": [2.49, 8.46, 10.81], "H12": [2.78, 8.41, 13.2], "Si13": [1.88, 12.09, 1.25], "Si14": [10.55, 8.74, 6.7], "Si15": [13.14, 8.97, 1.74], "Si16": [7.69, 12.58, 4.71], "Si17": [10.42, 6.72, 9.71], "Si18": [1.54, 11.59, 7.45], "Si19": [0.99, 12.81, 3.34], "Si20": [7.67, 11.09, 8.77], "Si21": [6.32, 5.32, 6.78], "Si22": [9.01, 3.69, 9.02], "Si23": [6.69, 1.32, 7.32], "Si24": [13.17, 11.46, 11.58], "Si25": [10.06, 4.46, 5.53], "Si26": [3.15, 5.51, 7.94], "Si27": [11.24, 10.53, 8.08], "Si28": [7.65, 0.56, 11.1], "Si29": [2.85, 9.49, 3.86], "Si30": [5.3, 3.14, 10.08], "Si31": [10.68, 4.52, 12.84], "Si32": [7.09, 2.95, 4.15], "Si33": [2.26, 7.64, 12.03], "Si34": [6.87, 4.23, 2.22], "Si35": [10.9, 12.19, 3.41], "Si36": [2.24, 4.61, 9.88], "Si37": [1.93, 2.17, 6.88], "Si38": [13.14, 2.56, 1.49], "Si39": [4.27, 9.52, 8.78], "Si40": [5.83, 10.72, 7.46], "Si41": [11.52, 8.32, 11.04], "Si42": [4.49, 3.59, 2.11], "Si43": [10.53, 0.31, 7.57], "Si44": [9.77, 1.71, 1.45], "Si45": [4.92, 6.3, 4.97], "Si46": [9.73, 11.33, 13.2], "Si47": [5.14, 13.08, 7.1], "Si48": [2.95, 7.93, 7.69], "Si49": [0.96, 9.14, 7.93], "Si50": [4.59, 12.89, 9.36], "Si51": [5.85, 11.39, 5.35], "Si52": [5.68, 8.69, 10.43], "Si53": [9.24, 8.98, 4.67], "Si54": [0.37, 3.09, 5.34], "Si55": [12.61, 4.79, 2.22], "Si56": [11.0, 2.46, 8.43], "Si57": [12.72, 3.58, 11.79], "Si58": [3.47, 4.63, 4.01], "Si59": [8.59, 5.34, 7.17], "Si60": [10.63, 1.2, 3.54], "Si61": [3.6, 1.51, 10.2], "Si62": [0.85, 7.13, 5.0], "Si63": [10.15, 9.06, 12.82], "Si64": [4.02, 11.46, 3.97], "Si65": [12.7, 9.91, 9.81], "Si66": [12.63, 1.98, 10.1], "Si67": [1.59, 2.62, 13.06], "Si68": [13.69, 9.41, 3.95], "Si69": [6.18, 10.37, 12.0], "Si70": [12.03, 13.56, 11.52], "Si71": [11.06, 8.08, 1.29], "Si72": [5.76, 3.46, 12.36], "Si73": [3.56, 3.71, 6.2], "Si74": [3.62, 3.96, 13.35], "Si75": [7.17, 5.39, 12.06], "Si76": [13.22, 7.11, 12.03], "Si77": [7.28, 2.12, 9.4], "Si78": [12.94, 1.68, 3.65], "Si79": [2.9, 11.36, 9.37], "Si80": [4.36, 1.19, 2.47], "Si81": [9.23, 3.97, 1.45], "Si82": [6.54, 0.88, 3.3], "Si83": [5.48, 6.43, 10.84], "Si84": [0.14, 5.27, 10.39], "Si85": [12.21, 5.84, 8.41], "Si86": [6.47, 12.11, 10.48], "Si87": [1.67, 2.36, 9.22], "Si88": [8.88, 11.04, 3.46], "Si89": [5.52, 11.24, 0.67], "Si90": [13.3, 10.91, 0.49], "Si91": [3.43, 5.64, 11.72], "Si92": [5.86, 3.16, 6.13], "Si93": [11.67, 1.0, 0.33], "Si94": [8.63, 0.59, 6.25], "Si95": [9.07, 7.48, 8.01], "Si96": [5.25, 5.21, 8.87], "Si97": [11.99, 6.16, 0.4], "Si98": [2.23, 11.85, 11.53], "Si99": [10.42, 5.12, 3.25], "Si100": [2.76, 0.04, 6.35], "Si101": [3.05, 13.51, 4.07], "Si102": [9.77, 12.04, 9.02], "Si103": [1.05, 4.98, 3.95], "Si104": [7.88, 11.57, 1.32], "Si105": [12.46, 12.14, 6.9], "Si106": [-0.39, 11.35, 4.59], "Si107": [11.88, 4.01, 6.9], "Si108": [9.2, 2.4, 4.94], "Si109": [4.51, 0.14, 0.34], "Si110": [2.75, 0.63, 12.3], "Si111": [7.8, 8.87, 9.42], "Si112": [9.29, 5.05, 10.97], "Si113": [9.83, 12.73, 11.27], "Si114": [3.63, 10.54, 1.87], "Si115": [6.5, 1.32, 12.99], "Si116": [11.47, 12.14, 1.14], "Si117": [7.77, 0.58, 1.36], "Si118": [3.15, 7.77, 5.4], "Si119": [12.69, 7.69, 6.96], "B120": [9.67, 7.37, 2.99]}}, "gap_in_hse06_ev": 1.22, "gap_in_r2scan_ev": 0.88, "levels": [{"charges": "0/−1", "above_valence_edge_in_hse06_ev": 0.37, "below_conduction_edge_in_hse06_ev": 0.86, "above_valence_edge_in_r2scan_ev": 0.22, "notes_on_hse06": ["Here a carrier lies mainly on the film's atoms beyond the defect's first neighbours at charge 0, in a trap that the film has anyway or that the defect made."]}], "states_in_hse06": [{"charge": "0", "unpaired_electrons": 1, "carriers": "some trapped elsewhere in the film", "lowest_of_the_charges_tried_at_fermi_levels": "below 0.37 eV", "formation_energy_in_r2scan_ev": 0.36, "bonds_of_the_added_B": "H at 1.22, Si at 2.01, Si at 2.04, Si at 2.07 Å", "atoms_with_most_spin": [{"atom": "Si13", "spin": 0.5, "from_the_added_atom_angstrom": 7.1, "bonds": "Si at 2.34, Si at 2.38, Si at 2.40 Å"}], "unpaired_electrons_tried_in_either_method": [1], "starts": {"HSE06": 2, "r²SCAN": 11}, "largest_force_ev_per_angstrom": 0.02, "relaxed_positions_of_atoms_that_moved_over_0.15_angstrom": {"H3": [8.71, 7.28, 2.48], "H5": [8.01, 8.42, 5.01], "Si13": [1.82, 11.85, 1.39], "Si53": [9.36, 8.74, 4.42], "Si71": [10.97, 8.01, 1.45], "Si99": [10.37, 5.41, 3.23], "B120": [9.82, 7.38, 2.97]}}, {"charge": "−1", "unpaired_electrons": 0, "lowest_of_the_charges_tried_at_fermi_levels": "above 0.37 eV", "formation_energy_in_r2scan_ev": 0.58, "correction_included_in_hse06_ev": 0.16, "bonds_of_the_added_B": "H at 1.22, Si at 2.01, Si at 2.04, Si at 2.07 Å", "unpaired_electrons_tried_in_either_method": [0], "starts": {"HSE06": 1, "r²SCAN": 10}, "largest_force_ev_per_angstrom": 0.02, "relaxed_positions_of_atoms_that_moved_over_0.15_angstrom": {"H3": [8.69, 7.26, 2.49], "H5": [8.02, 8.42, 5.02], "Si53": [9.36, 8.74, 4.42], "Si71": [10.96, 8.0, 1.45], "Si99": [10.37, 5.4, 3.23]}}], "converged_relaxations_on_16_vcpus": {"HSE06": {"count": 3, "median_seconds": 149, "longest_seconds": 154}, "r²SCAN": {"count": 21, "median_seconds": 30, "longest_seconds": 72}}}